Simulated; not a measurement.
{"formula": "Pd2Al", "space_group": "Pnma", "property": "relaxed structure and ground state", "method": {"name": "optB86b-vdW", "program": "VASP 6.6.1", "in_general": "The crystal is relaxed with density functional theory in VASP, a plane-wave PAW code, using optB86b-vdW, a nonlocal van der Waals functional, with spin. DFT starts from a learned potential's guess (PET-MAD or PET-OMat) where that lies near the starting structure, and from the starting structure too where the guess goes far. A few collinear magnetic orders are tried wherever a moment survives, and the relaxation keeps the starting symmetry unless such an order lowers it. All this is at 0 K, for perfectly ordered crystals, without zero-point energy, spin–orbit coupling or a Hubbard U. VASP gives the energies, forces and stresses, and our own optimiser moves the atoms and the cell, with the stress corrected for the finite cutoff."}, "values": {"volume_Å3_per_atom": 14.42, "density_g_per_cm3": 9.2, "formation_energy_eV_per_atom": -0.826, "band_gap_eV": 0.0, "magnetic_order": "none"}, "structure": {"cell": {"a": 5.435, "b": 4.073, "c": 7.819}, "sites": [["Pd", "4c", 0.0415, 0.25, 0.2114], ["Pd", "4c", 0.1654, 0.25, 0.5666], ["Al", "4c", 0.1966, 0.25, 0.8945]], "relaxed_in": "optB86b-vdW", "starting_structure": "a calculated one from the Materials Project", "before_relaxation": {"space_group": "Pnma", "cell": {"a": 5.42, "b": 4.072, "c": 7.813}, "sites": [["Pd", "4c", 0.0426, 0.25, 0.2118], ["Pd", "4c", 0.1658, 0.25, 0.5661], ["Al", "4c", 0.1946, 0.25, 0.8949]]}}, "notes_on_the_results": {"notes": ["Relaxed Pd₂Al: space group Pnma, 12 atoms in the primitive cell, 14.42 Å³ per atom, 9.20 g/cm³", "Neighbours: Pd1 has 5 Al (2 at 2.55, 1 at 2.62 and 2 at 2.87 Å) and 8 Pd at 2.78 to 2.98 Å. Pd2 has 5 Al (2 at 2.55, 2 at 2.57 and 1 at 2.90 Å) and 8 Pd at 2.82 to 2.98 Å. Al has 10 Pd at 2.55 to 2.90 Å. The shortest Al–Al distance is 3.38 Å.", "Formation energy: −0.826 eV per atom, from fcc Pd (space group Fm-3m, ferromagnetic in optB86b-vdW, unlike the real metal) and fcc Al (space group Fm-3m).", "Magnetism: no moments. No lower state came from starting with parallel spins.", "Band gap (optB86b-vdW): none, so it is a metal. The density of states at the Fermi level, averaged over about 0.1 eV, is 0.41 per eV per atom."]}, "run_times": {"this_calculation": ["VASP, optB86b-vdW single point, 4 runs (12 atoms): from 71 s (140 k-points, light settings) to 2.8 min (280 k-points) on 16 vCPUs (AMD EPYC), summing to 7.8 min.", "The learned potential PET-OMat, finite-difference Hessian to precondition DFT's relaxation (12 atoms): 10 s on 4 vCPUs (AMD EPYC).", "VASP, optB86b-vdW relaxation (12 atoms, 120 k-points, 3 steps): 4.1 min on 16 vCPUs (AMD EPYC).", "VASP, optB86b-vdW single point with band energies (12 atoms, 280 k-points, bands at 150 k-points): 4.6 min on 16 vCPUs (AMD EPYC).", "Together these used 4.4 vCPU-hours."]}}